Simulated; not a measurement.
{"formula": "Nb2PtSn", "space_group": "P4/mmm", "property": "Mössbauer parameters", "of": {"nucleus": "119Sn"}, "method": {"name": "r²SCAN", "program": "dft", "known_error": "In our tests its isomer shifts missed 27 measured ones by 0.12 mm/s on average, and its splittings were typically a quarter off, and too large for tin(II)."}, "notes": ["The parameters are for atoms at rest. Velocities are for the γ ray of 23.87 keV. The splitting has the sign of eQVzz, for the excited level's tabulated quadrupole moment Q of −132 mb (Stone, IAEA, INDC(NDS)-0833, 2021).", "The isomer shift is against CaSnO₃ or SnO₂, from the density at the nucleus by a straight line that is fitted to the measured shifts of 27 sites. How well it ranks similar crystals hasn't been tested.", "Spin–orbit coupling is left out, which can move the gradients at and beside Pt and Sn. In our tests it moved some heavy elements' by next to nothing, and Bi's in Bi₂Se₃ by over half."], "structure": {"cell": {"a": 3.993, "c": 4.45}, "sites": [["Nb", "2e", 0, 0.5, 0.5], ["Pt", "1a", 0, 0, 0], ["Sn", "1c", 0.5, 0.5, 0]], "relaxed_in": "r²SCAN", "starting_structure": "a calculated one from the Alexandria database"}, "values": {"sites": {"Sn": {"isomer_shift_mm_per_s": 1.36, "quadrupole_splitting_mm_per_s": 1.0, "Vzz_1e21_V_per_m2": -12.1, "asymmetry": 0, "Vzz_axis": "along c"}}}, "ground_state": {"method": "r²SCAN", "program": "dft", "energy_above_hull_meV_per_atom": 72, "magnetic_order": "none"}, "notes_on_the_results": {"notes": ["By Löwdin's projections, Sn's valence shell holds 1.23 s and 2.94 p electrons, of which the p orbital along the axis of Vzz holds 1.05 electrons, and the two across it 0.95 each on average. These counts move charge from anions to cations, so they compare only between sites with like neighbours, and to about 0.03 electron. In our tests an imbalance of under 0.2 electron followed the gradient poorly. In a few test crystals an s electron was worth about +3.6 mm/s of shift, and a p electron −0.4."]}, "run_times": {"this_property": ["r²SCAN single point with electric field gradients (4 atoms, 13,600 k-points): 15 s on 16 vCPUs (AMD EPYC).", "r²SCAN single point with electric field gradients (4 atoms, 5,400 k-points): 22 s on 4 vCPUs (AMD EPYC).", "r²SCAN single point (4 atoms, 2,880 k-points): 18 s on 4 vCPUs (AMD EPYC).", "Together these used 6.7 vCPU-minutes."]}}